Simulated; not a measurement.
{"formula": "VOF3", "space_group": "P2_1/c", "property": "Seebeck coefficient against doping and temperature", "of": {"carriers": "electrons"}, "method": {"name": "Boltzmann equation at a constant relaxation time, on r²SCAN's bands with spin–orbit coupling and without rVV10", "program": "The DFT code and BoltzTraP2 26.3.1", "known_error": "In our only tests with gaps over 1 eV in r²SCAN, on three oxides and TiCoSb, whose gaps reach 2.2 eV, it fell short of all 14 measured coefficients, typically by a third. Our checks add no k-points between the lines that a note describes, so a value can occasionally be off by several times what they show, above all where many bands cross near an edge, as in a supercell."}, "notes": ["Each mass is that of one parabolic band with as many electrons and the same conductivity or Seebeck coefficient.", "The values without an axis are for grains of all orientations side by side. In so low a symmetry the axes are the conductivity's principal ones, which are found anew at each doping and temperature.", "While one sign of carrier conducts, the coefficient depends on how the relaxation time changes with energy, and not on its length. The second set of values has scattering in proportion to the density of states, which in doped crystals missed measurements by more, nearly always falling short, and sometimes had the wrong sign.", "Doping only moves the Fermi level in the static crystal's bands, which is crude at 10²¹ per cm³. Phonon drag and polarons are left out, and whether the crystal can be so doped or so heated isn't calculated.", "The remaining notes are on the crystal's structure and ground state.", "In our tests on thirteen oxides of pentavalent V, the gap in r²SCAN was from 13% narrower than the measured one to 30% wider, and more often wider."], "caution": "Some of these results are doubtful; see the notes after them.", "values": {"net_doping_per_cm3": [1e+18, 1e+19, 1e+20, 1e+21], "seebeck_coefficient_microvolt_per_K": {"300 K": [-811, -613, -414, -214], "600 K": [-836, -638, -439, -238], "900 K": [-853, -654, -455, -254]}, "seebeck_coefficient_with_scattering_by_density_of_states_microvolt_per_K": {"300 K": [-797, -599, -401, -204], "600 K": [-840, -642, -443, -243], "900 K": [-857, -659, -460, -260]}, "seebeck_coefficient_by_axis_microvolt_per_K": {"best conducting": {"300 K": [-808, -610, -412, -212], "600 K": [-837, -639, -440, -239], "900 K": [-856, -657, -459, -258]}, "second": {"300 K": [-813, -614, -416, -215], "600 K": [-833, -635, -436, -234], "900 K": [-847, -649, -450, -249]}, "third": {"300 K": [-824, -625, -426, -225], "600 K": [-836, -638, -439, -236], "900 K": [-843, -645, -446, -244]}}, "conductivity_over_relaxation_time_1e18_per_ohm_m_s": {"300 K": [0.00075, 0.0075, 0.074, 0.68], "600 K": [0.00039, 0.0039, 0.039, 0.36], "900 K": [0.00027, 0.0027, 0.027, 0.25]}, "conductivity_over_relaxation_time_by_axis_1e18_per_ohm_m_s": {"best conducting": {"300 K": [0.0016, 0.016, 0.15, 1.4], "600 K": [0.0008, 0.008, 0.079, 0.75], "900 K": [0.00056, 0.0056, 0.055, 0.53]}, "second": {"300 K": [0.00041, 0.0041, 0.041, 0.37], "600 K": [0.00021, 0.0021, 0.021, 0.2], "900 K": [0.00014, 0.0014, 0.014, 0.13]}, "third": {"300 K": [0.00028, 0.0028, 0.028, 0.26], "600 K": [0.00015, 0.0015, 0.015, 0.14], "900 K": [0.0001, 0.001, 0.01, 0.098]}}, "fermi_level_above_the_conduction_band_bottom_eV": {"300 K": [-0.21, -0.15, -0.09, -0.03], "600 K": [-0.46, -0.34, -0.22, -0.09], "900 K": [-0.71, -0.53, -0.35, -0.17]}, "conductivity_mass_in_electron_masses": {"300 K": [38, 38, 38, 42], "600 K": [73, 73, 73, 78], "900 K": [110, 110, 110, 110]}, "seebeck_mass_in_electron_masses": {"300 K": [12, 12, 12, 11], "600 K": [7.1, 7.1, 7.1, 6.6], "900 K": [5.4, 5.4, 5.3, 5.1]}, "highest_power_factor_over_relaxation_time_1e10_W_per_m_K2_s": {"300 K": 3.1, "600 K": 2.0, "900 K": 1.6}, "doping_at_that_power_factor_per_cm3": {"300 K": 1e+21, "600 K": 1e+21, "900 K": 1e+21}, "seebeck_coefficient_at_that_power_factor_microvolt_per_K": {"300 K": -214, "600 K": -238, "900 K": -254}, "gap_of_these_bands_eV": 3.79}, "structure": {"cell": {"a": 5.483, "b": 4.991, "c": 9.255, "beta": 91.19}, "sites": [["V", "4e", 0.1746, 0.0836, 0.3758], ["O", "4e", 0.3029, 0.1664, 0.9406], ["F", "4e", 0.0478, 0.2066, 0.2102], ["F", "4e", 0.1537, 0.6365, 0.0458], ["F", "4e", 0.4105, 0.6105, 0.8146]], "relaxed_in": "r²SCAN+rVV10", "starting_structure": "a measured one from the Crystallography Open Database"}, "ground_state": {"method": "r²SCAN+rVV10", "program": "dft", "energy_above_hull_meV_per_atom": 0, "magnetic_order": "none"}, "notes_on_the_results": {"notes": ["The electrons are so heavy that they may hop rather than move in bands, which the calculation assumes.", "The bands have a gap of 3.79 eV, against a gap of 3.79 eV without spin–orbit coupling.", "Within 0.3 eV of their bottom, the conduction bands have minima at the zone-boundary point k = (0.5, 0, 0) (one valley), at the zone-boundary point k = (0, 0.5, 0.5) (one valley, 0.04 eV higher), at the zone-boundary point k = (0.5, 0, −0.5) (one valley, 0.05 eV higher), at the zone-boundary point k = (0.5, 0, 0) (one valley, 0.24 eV higher) and further off at other points. Here k is in the reciprocal axes of the conventional cell. Valleys with a barrier of under 15 meV between them count as one. Where two bands cross, the interpolation can make the crossing look like a valley.", "The sums count the calculated bands' states within 1.2 eV of the band edges, with BoltzTraP2's limit on the Fermi function's argument (fd._FD_XMAX) set to 60. For the second set, our script finds the mean squared velocity at each energy in bins of 0.005 meV, on up to eight randomly shifted k-meshes.", "BoltzTraP2 interpolated the bands from 186 k-points that symmetry leaves distinct, and misses further points near the edges by about 2 meV. The crystal's lattice planes lie up to 9.3 Å apart, so each k-point near a band edge was put on a line of 12 across the zone, at right angles to those planes. As a check, the sums were repeated with lines of half as many, and with a Fourier series that is smoother from one line to the next, each time with other random shifts. That changes the given tables of Seebeck coefficients and conductivities by 3% or less, with a coefficient's size taken as at least 86 μV/K and at most 500.", "The highest power factor is sought among the dopings of 10¹⁷ to 10²¹ per cm³ that give the coefficient the carriers' own sign, and leave the Fermi level within 0.5 eV of the gap. At 300, 600 and 900 K it is still rising at one of those limits."]}, "run_times": {"this_property": ["r²SCAN single point (20 atoms, 36 k-points): 10 s on 4 vCPUs (AMD EPYC).", "r²SCAN single point (20 atoms, 150 k-points): 8 s on 16 vCPUs (AMD EPYC).", "r²SCAN single point with band energies, 2 runs (20 atoms, 36 k-points): 7 s (bands at 46 k-points) and 9 s (bands at 93 k-points) on 16 vCPUs (AMD EPYC).", "r²SCAN+SOC single point with band energies, 2 runs (20 atoms, 36 k-points): 19 s (bands at 40 k-points) and 20 s (bands at 48 k-points) on 16 vCPUs (AMD EPYC).", "r²SCAN+SOC single point with band energies (20 atoms, 36 k-points, bands at 144 k-points): 51 s on 16 vCPUs (Intel Xeon).", "BoltzTraP2, band interpolation and Boltzmann transport, 3 runs (20 atoms, 22 bands): from 20 s to 25 s (both of those: 186 irreducible k-points) on 4 vCPUs (AMD EPYC), summing to 70 s.", "BoltzTraP2, band interpolation and search for valleys (20 atoms, 22 bands, 48 irreducible k-points): 2 s on 4 vCPUs (Intel Xeon).", "Together these used 36 vCPU-minutes."]}}